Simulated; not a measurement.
{"formula": "AuSbO4", "space_group": "C2/c", "property": "band gap", "method": {"name": "HSE06, without phonons or spin–orbit coupling, but for the values that name the coupling", "program": "dft", "known_error": "In our one test on a compound with trivalent Cu, Ag or Au, the mixed-valent AgO, HSE06's gap was a few tenths of an eV narrower than the measured one, though it often overstates other metals' gaps between d levels."}, "notes": ["If this gap lies between the filled and the empty d levels of Au, excitations within that shell can absorb light far below it.", "HSE06's band edges were sought on its k-mesh, at points where the ground state's bands lie at or near their edges, and where its own levels pointed to a narrower gap. So a place that symmetry doesn't fix is usually taken from those bands, and is only rough.", "The change that spin–orbit coupling makes to the gap is from HSE06 made self-consistent with it.", "Coordinates of k are in the reciprocal axes of the conventional cell."], "caution": "The crystal's structure or ground state is in some doubt; see the notes after the results.", "structure": {"cell": {"a": 8.678, "b": 7.052, "c": 6.515, "beta": 93.8}, "sites": [["Au", "4c", 0.25, 0.25, 0], ["Sb", "4e", 0, 0.5138, 0.25], ["O", "8f", 0.0272, 0.3163, 0.0291], ["O", "8f", 0.2172, 0.4324, 0.7689]], "relaxed_in": "r²SCAN", "starting_structure": "a guess, made by putting other elements into another crystal's structure, and relaxing or resizing it with learned potentials"}, "values": {"band_gap_eV": 3.75, "gap_type": "indirect", "valence_top_at": "zone-boundary point k = (1, 0, 0)", "conduction_bottom_at": "near k = (0.59, 0, −0.49)", "least_direct_gap_eV": 3.83, "least_direct_gap_at": "zone-boundary point k = (0.5, 0.5, −0.5)", "band_gap_with_spin_orbit_eV": 3.67, "least_direct_gap_with_spin_orbit_eV": 3.71}, "ground_state": {"method": "r²SCAN", "program": "dft", "energy_above_hull_meV_per_atom": 88, "band_gap_eV": 2.43, "band_gap_with_spin_orbit_eV": 2.4, "magnetic_order": "none"}, "notes_on_the_results": {"notes": ["In hindsight, the test on AgO probably shows no error of HSE06's.", "The remaining notes are on the crystal's structure and ground state.", "Another structure of this formula, one from Alexandria in space group Cmmm, lies 45 meV per atom below the crystal."]}, "run_times": {"this_property": ["HSE06 single point with band energies, 2 runs (12 atoms): 10 s (18 k-points, bands at 3 k-points) and 23 s (48 k-points, bands at 5 k-points) on 16 vCPUs (Intel Xeon).", "HSE06+SOC single point with band energies (12 atoms, 18 k-points, bands at 3 k-points): 64 s on 16 vCPUs (Intel Xeon).", "Together these used 26 vCPU-minutes."]}}